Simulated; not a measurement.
{"formula": "La2FeRu3", "space_group": "R-3m", "property": "optical response and colour of a metal", "method": {"name": "r²SCAN", "program": "dft", "known_error": "In our tests on 21 metals, its reflectance near 633 nm missed the measured one by 4 percentage points in the median, but by 19 to 28 in copper, TiN and AuAl₂, and in an earlier test by 38 in VN."}, "notes": ["The spectrum is that of independent particles, without local fields or spin–orbit coupling. The free electrons' damping isn't calculated, but taken as 0.1 eV. The transitions between bands are smeared by 0.1 eV, and their lifetimes, which would smooth peaks and dips, are left out.", "A reflectance is a flat surface's at normal incidence, and the colour is that of its mirror reflection in daylight. They and ε are means over polarisations. The film is free-standing and has that mean ε, and the sunlight is AM1.5G. The sphere is far smaller than the wavelength, and a value for a range is a mean over photon energy.", "These are the figures of the magnetic order that is given, and can change much with that order. The plasma energy and colour can be far off if the moments are false. r²SCAN misplaces the f levels of La, so the transitions from or to them are unreliable.", "The lowest plasmon is taken as the first energy at which ε₁ rises through zero with an ε₂ under 2, or under 5 if that zero is sharp. The strongest peak of energy loss can lie far higher. Over 8 eV ε₁ often grazes zero, so the plasmon can be many eV wide, and another zero could have counted. Its energy hasn't been tested against measurement.", "The remaining notes are on the crystal's structure and ground state.", "r²SCAN puts the magnetic metals Cr, Fe and Co too low in energy beside many of their compounds, so one that has been made can seem unstable, most of all where that element is among its competing phases.", "r²SCAN can give a metal moments that are too large, or that the real one lacks, and can choose the wrong order."], "structure": {"cell": {"a": 5.58, "c": 12.442}, "sites": [["La", "6c", 0, 0, 0.3727], ["Fe", "3a", 0, 0, 0], ["Ru", "9d", 0.5, 0, 0.5]], "relaxed_in": "r²SCAN", "starting_structure": "a guess, made by putting other elements into another crystal's structure, and relaxing or resizing it with learned potentials"}, "values": {"unscreened_plasma_energy_of_free_electrons_eV": 3.86, "least_unscreened_plasma_energy_over_polarisations_eV": 3.13, "polarisation_of_plasmon_and_onset": "across c", "lowest_plasmon_eV": 10.13, "interband_onset_eV": null, "reflectance_percent": {"450 nm": 56, "550 nm": 59, "633 nm": 65, "650 nm": 65}, "permittivity_at_633_nm": {"ε1": -8.6, "ε2": 26}, "interband_ε2": {"0.5 eV": 96, "0.75 eV": 74, "1 eV": 61, "1.25 eV": 47, "1.5 eV": 38, "2 eV": 25, "3 eV": 19, "5 eV": 9.7}, "plasmonic_quality_−ε1/ε2_at_633_nm": 0.33, "colour_CIELAB": {"L*": 82, "a*": 3, "b*": 4, "C*": 5}, "sunlight_absorbed_by_an_opaque_piece_percent": 35, "daylight_through_a_10_nm_film_percent": 19, "width_of_hyperbolic_range_eV": 0.0, "absorption_of_a_small_sphere_in_water_um2_per_um3": {"400 to 700 nm": 13, "700 to 1350 nm": 3.3}, "mean_interband_ε2_from_800_to_2500_nm": 61}, "ground_state": {"method": "r²SCAN", "program": "dft", "energy_above_hull_meV_per_atom": 63, "magnetic_order": "ferromagnetic"}, "notes_on_the_results": {"notes": ["The free electrons' plasma energy is 3.86 eV (4.2 across c and 3.1 along c). The plasmon is given for light polarised across c, where the crystal conducts best. With the transitions between bands, the lowest plasmon lies at 10.13 eV, where that polarisation's ε₁ rises through zero and ε₂, with the free electrons' part, is 1.1.", "For light polarised across c, the ε₂ of the transitions between bands is already over 1 at 0.3 eV, the lowest energy that is looked at, so no onset is given. A clear window, in which it stays under 1 just above the plasmon, is looked for only where the plasmon lies under 5 eV.", "The absorption of a small sphere of it in water has no strong, clear peak between 0.5 and 5 eV, but rises to 50 μm² per μm³ by 5 eV. The sphere's plasmon needs ε₁ near −3.5 and a small ε₂.", "From 2.47 eV to 2.67 eV, ε₁ is negative for one polarisation and positive for another. But to count as hyperbolic it has to be larger in size than ε₂ in both, and no such range is 0.05 eV wide. Within that stretch it comes nearest at 2.56 eV, where ε is −3.3 + 19i across c and 0.85 + 22i along c."]}, "run_times": {"this_property": ["r²SCAN single point with independent-particle optics (6 atoms, 784 k-points, 124 bands, k·p interpolation between the k-points, spin-polarised): 2.8 min on 4 vCPUs (AMD EPYC)."]}}